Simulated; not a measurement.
{"fragment": "WHF5", "formula": "WHF5", "face": "W(110)", "about": "Part of a network of reactions for the thermal atomic layer deposition of W on itself. The slab was cut from the crystal at rev-vdW-DF2's lattice (a = 3.172 Å), and is 6.7 Å thick, with its lowest 50% of atoms held. In rev-vdW-DF2's tests of this slab with Cl, CO and an adatom, a finer k-mesh than the energies' moved an energy of adsorption by up to 0.04 eV (2.1%), a wider cell (where the site was the same) by 0.010 eV (0.5%), and more held layers by 0.02 eV (0.8%), where the percentages are of those energies' mean size.", "method": "Plane-wave PAW DFT. rev-vdW-DF2 made the structures and vibrations, from starts that learned potentials proposed, and r²SCAN+rVV10, optB88-vdW and RPBE are single points on those structures. optB88-vdW is close kin to rev-vdW-DF2, so their agreement shows little, and RPBE has no dispersion, so it binds large fragments too weakly. A star marks what is adsorbed. Each fragment is alone in its cell on a clean face, where a film that grows is crowded and rough. Energies are electronic, with no zero-point energy unless they say so. The slab is W64, with its lowest 32 atoms held, in a cell of 1.14 nm² by 25 Å, with a dipole correction. Its k-mesh is 3×3 for structures and 3×3 for energies, which are extrapolated from a Gaussian smearing of 0.2 eV. Each energy had a search for lower electronic states. rev-vdW-DF2's also tested for a magnet, and the other methods have spin only where it found one. Free molecules and solids were relaxed in rev-vdW-DF2 too, in cells and meshes of their own, and each method has one cutoff for them and the slab. Atoms count as bonded within 1.22 times the sum of their covalent radii plus 0.1 Å, and hollows of different stacking aren't told apart. Wavenumbers are with the slab held still, so by the reduced mass the stretch of a bond to one of its atoms is too low, by up to about half where that atom is much the lighter.", "search": "The learned potential PET-MAD relaxed 112 starts, which were made by docking it at random sites. It then tried 96 changes to the lowest. Another learned potential relaxed 144 more starts. DFT relaxed 5 of the proposed structures.", "known_errors": ["Against 9 binding energies of H, O and small molecules on Ru, Rh and Ir, derived from measurements, the mean absolute error was 0.33 eV (29% of the mean size) in rev-vdW-DF2, 0.49 (43%) in r²SCAN+rVV10, 0.33 (29%) in optB88-vdW and 0.29 (25%) in RPBE. In rev-vdW-DF2, all of them were too strong. RPBE's error is mostly that of NH₃ and two alkanes, which it binds too weakly or not at all. In rev-vdW-DF2, 7 differences between them of over 0.2 eV (0.61 on average) were 25% off, and 100% had the right sign. So rev-vdW-DF2 missed our pass mark (0.2 eV and 25%, with differences under 50% off and 85% right in sign). Trends between faces are barely tested. No measured case had a halogen, a precursor or a large ligand, or was on Mo or a compound.", "In all 26 whole reactions that were checked against tabulated enthalpies (of metal halides, carbonyls and RuO₄), all four methods put the way from the gaseous precursor to the film too far uphill, by a mean 1.6 to 1.9 eV a molecule (47% to 57% of the mean size). Their spread doesn't show this error, and how it's shared among the steps is unknown.", "A random 75 early fragments were searched again, about three times as hard and from another seed. In rev-vdW-DF2 that found a state over 0.1 eV lower (3% of a mean formation energy) in 6 of them, by at most 0.8 eV. The larger ones among them had had about 50 to 65 starts on PET-MAD, where later ones have 112."], "first_starts_that_became_something_else_on_PET-MAD": {"WHF4* + F*": 26, "WF4* + F* + H*": 25, "WHF3* + 2 F*": 20, "WF5* + H*": 15}, "formation_energy_eV": {"reaction": "W(solid) + 5 HF(g) → WHF5* + 2 H2(g)", "rev-vdW-DF2": -4.25, "r²SCAN+rVV10": -5.01, "optB88-vdW": -4.63, "RPBE": -2.66, "range": "2.35 eV, 57% of their mean size (0.76 eV without RPBE)", "signs": "agree"}, "in_rev-vdW-DF2": {"bonded": "W to 4 W; F to 1 W (×4); H to 3 W", "bonds_to_the_slab_Å": {"W1–W(s)": [2.76, 2.76, 2.94, 3.08], "F2–W(s)": [2.2], "F3–W(s)": [2.22], "F4–W(s)": [2.18], "F6–W(s)": [2.2], "H7–W(s)": [1.9, 1.91, 1.92]}, "own_bonds_Å": {"W1–F2": 2.0, "W1–F3": 2.0, "W1–F4": 2.01, "W1–F5": 1.91, "W1–F6": 2.0, "W1–H7": 1.84}, "bader_charge_e": -1.72, "bader_charges_e": {"W1": 2.09, "F2": -0.67, "F3": -0.68, "F4": -0.67, "F5": -0.62, "F6": -0.67, "H7": -0.51}, "work_function_eV": {"clean": 5.02, "with_it": 5.79}, "d_band_centre_of_the_bonded_atoms_when_clean_eV": 0.0, "largest_move_of_a_slab_atom_Å": 0.27, "wavenumbers_cm-1": "65 79 115 123 130 148 154 177 182 289 289 311 337 468 470 487 493 609 903 1366 1380", "poses_and_their_eV_above_it_on_the_structures_mesh": [["W to 4 W; F to 1 W (×4); H to 3 W", 0.0], ["W to 2 W; F to 1 W (×2); H to 2 W", 0.01], ["W to 4 W; F to 1 W (×3); H to 1 W", 0.07]], "structure_Å": "W1 0.00 0.00 2.11; F2 1.11 1.66 2.26; F3 -1.63 1.15 2.29; F4 1.64 -1.16 2.28; F5 0.08 -0.06 4.02; F6 -1.20 -1.60 2.26; H7 -0.34 0.24 0.31; W(s) -1.09 -1.49 0.06; W(s) -1.90 1.34 0.09; W(s) 1.76 -1.24 0.11; W(s) 1.04 1.53 0.06"}, "doubts": ["Some of these results are doubtful; see the notes after them."], "notes_on_the_results": {"doubts": ["In DFT 2 of its 5 starts didn't stay whole, and the lowest of those became WHF4* + F*, so this minimum may be a high and short-lived one, whose energy is no guide to how strongly the face binds it."]}, "run_times": ["a search for a fragment's poses with the learned potential PET-MAD (71 atoms): 642 s on 16 vCPUs (AMD EPYC).", "relaxations with a learned potential, and not DFT (71 atoms): 28 s on one shared H100.", "rev-vdW-DF2 relaxation of a slab, 6 runs (64 to 71 atoms): 78 to 1,068 s each on 16 vCPUs (AMD EPYC, Intel Xeon).", "rev-vdW-DF2 single point on a slab, with a search for lower electronic states, 4 runs (64 to 71 atoms): 122 to 694 s each on 16 vCPUs (AMD EPYC, Intel Xeon).", "r²SCAN+rVV10 single point on a slab, with a search for lower electronic states, 2 runs (64 to 71 atoms): 151 to 273 s each on 16 vCPUs (AMD EPYC, Intel Xeon).", "optB88-vdW single point on a slab, with a search for lower electronic states, 2 runs (64 to 71 atoms): 45 to 80 s each on 16 vCPUs (AMD EPYC, Intel Xeon).", "RPBE single point on a slab, with a search for lower electronic states, 2 runs (64 to 71 atoms): 29 to 55 s each on 16 vCPUs (AMD EPYC).", "rev-vdW-DF2 force constants of an adsorbate by finite differences in the DFT code, 2 runs (71 atoms): 735 to 1,288 s each on 16 vCPUs (AMD EPYC, Intel Xeon)."]}